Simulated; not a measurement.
{"formula": "SrAl2As2O7", "space_group": "R32", "property": "electric field gradients and quadrupole couplings", "method": {"name": "r²SCAN", "program": "dft", "known_error": "In our tests on 74 crystals, 83 quadrupole couplings of various elements lay typically 10% from the measured ones, and within 25% four times in five, though small ones can be far off."}, "notes": ["The gradients are for atoms at rest. Vzz is the tensor's principal value of largest size. A coupling is the size of eQVzz/h, for the isotope's tabulated quadrupole moment Q (Stone, IAEA, INDC(NDS)-0833, 2021). A site's number counts its element's sites in the structure's order.", "The remaining notes are on the crystal's structure and ground state.", "The gap in r²SCAN is typically 20 to 30% too narrow, by our tests."], "structure": {"cell": {"a": 5.2, "c": 23.623}, "sites": [["Sr", "3a", 0, 0, 0], ["Al", "6c", 0, 0, 0.4283], ["As", "6c", 0, 0, 0.2284], ["O", "3b", 0, 0, 0.5], ["O", "18f", 0.0123, 0.4052, 0.9334]], "relaxed_in": "r²SCAN", "starting_structure": "a calculated one from the Open Quantum Materials Database"}, "values": {"sites": {"Sr": {"Vzz_1e21_V_per_m2": -2.47, "asymmetry": 0.0, "isotope": "87Sr", "quadrupole_coupling_size_MHz": 18.2, "highest_NQR_line_MHz": 3.03}, "Al": {"Vzz_1e21_V_per_m2": -1.56, "asymmetry": 0.0, "isotope": "27Al", "quadrupole_coupling_size_MHz": 5.53, "highest_NQR_line_MHz": 1.66}, "As": {"Vzz_1e21_V_per_m2": -26.3, "asymmetry": 0.0, "Vzz_axis": "along c", "isotope": "75As", "quadrupole_coupling_size_MHz": 197, "highest_NQR_line_MHz": 98.7}, "O1": {"Vzz_1e21_V_per_m2": 3.71, "asymmetry": 0.0, "isotope": "17O", "quadrupole_coupling_size_MHz": 2.29, "highest_NQR_line_MHz": 0.688}, "O2": {"Vzz_1e21_V_per_m2": 8.75, "asymmetry": 0.44, "isotope": "17O", "quadrupole_coupling_size_MHz": 5.42, "highest_NQR_line_MHz": 1.57}}}, "ground_state": {"method": "r²SCAN", "program": "dft", "energy_above_hull_meV_per_atom": 1, "magnetic_order": "none"}, "notes_on_the_results": {"notes": ["By Löwdin's projections, As's p orbital along the axis of Vzz holds 0.99 electrons, and the two across it 0.57 each on average. These counts move charge from anions to cations, so they compare only between sites with like neighbours, and to about 0.03 electron. In our tests such counts followed large changes of a gradient, but not always those of about 10%."]}, "run_times": {"this_property": ["r²SCAN single point with electric field gradients (12 atoms, 196 k-points): 13 s on 4 vCPUs (AMD EPYC).", "r²SCAN single point (12 atoms, 196 k-points): 15 s on 4 vCPUs (AMD EPYC).", "Together these used 1.9 vCPU-minutes."]}}